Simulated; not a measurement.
{"series": "on hydroxylated bixbyite In₂O₃(111), with 3.4 bridging OH per nm²: first a precursor of In binds at O–H and loses Me as CH₄; and in this step the grafted group loses Me as CH₄ to another O–H", "what_changes": "the rest of the precursor", "about": "These values are gathered from the members' own records, and the series may have further members that aren't given here. A pair of members is compared in the methods that have both. The methods disagree on it if two put it in opposite orders, each by more than any stated margin, and it's otherwise too close to tell if one is within that margin. Signs are counted likewise. A percentage is null where the mean size is within the margin. Agreement between methods doesn't show that they're right.", "quantities": [{"quantity": "the barrier from the lowest earlier minimum on the surface to the saddle, in eV", "methods_and_checks": ["Plane-wave PAW DFT on slabs in the DFT code, with no zero-point terms. A learned potential proposed the structures, r²SCAN+rVV10 converged them, and any other method is a single point on those. This sort of step missed our check against measurements. Against 4 measured apparent activation energies, of silanes with silica's OH and of water with Al–CH₃, with zero-point terms added, r²SCAN+rVV10 was off by 0.27 eV on average (31% of their mean size), and too low in 2. On the same structures the error was 0.26 eV (30%) in HSE06-D3(BJ), 0.28 eV (33%) in rev-vdW-DF2, 0.48 eV (56%) in RPBE. Of 5 differences over 0.3 eV between those cases, r²SCAN+rVV10 had the right sign in 3, and was off by 0.45 eV (55%) on average. One reference was measured in supercritical CO₂, and one is our slope through two measured rates. No barrier of a metal precursor, or on a nitride, was checked. As a rough test of energies, one molecule's ligand exchanges in r²SCAN+rVV10 released this share of a whole cycle's measured heat, which includes the film's condensation: 72% for Al₂O₃. RPBE has no dispersion term, so can put a state that dispersion binds, as it does a large adsorbed molecule, far too high. The methods' agreement is therefore also counted without it."], "members": [{"member": "InMe₂(dmp)", "note": "Its own record lists a doubt. Its step draws two distant sites together, and its energies may be far lower at a closer pair.", "r²SCAN+rVV10": 1.72, "HSE06-D3(BJ)": 1.95, "rev-vdW-DF2": 1.51, "RPBE": 1.52, "ωB97M-V": 1.94}, {"member": "InMe₃", "note": "Its own record lists a doubt.", "r²SCAN+rVV10": 1.42, "HSE06-D3(BJ)": 1.56, "rev-vdW-DF2": 1.32, "RPBE": 1.3, "ωB97M-V": 1.69}], "agreement": {"margin": 0.03, "all methods but RPBE": {"on_each_member's_sign": {"agree": 2, "disagree": 0}, "on_each_pair's_order": {"agree": 1, "disagree": 0}}, "all methods": {"on_each_member's_sign": {"agree": 2, "disagree": 0}, "on_each_pair's_order": {"agree": 1, "disagree": 0}}, "HSE06-D3(BJ) against r²SCAN+rVV10": {"on_each_member's_sign": {"agree": 2, "disagree": 0}, "on_each_pair's_order": {"agree": 1, "disagree": 0}, "mean_difference": 0.185, "mean_absolute_difference_as_percent_of_the_mean_size": 11.8, "mean_absolute_difference_in_changes_between_members_as_percent_of_their_mean_size": 30.0}, "rev-vdW-DF2 against r²SCAN+rVV10": {"on_each_member's_sign": {"agree": 2, "disagree": 0}, "on_each_pair's_order": {"agree": 1, "disagree": 0}, "mean_difference": -0.155, "mean_absolute_difference_as_percent_of_the_mean_size": 9.9, "mean_absolute_difference_in_changes_between_members_as_percent_of_their_mean_size": 36.7}, "ωB97M-V against r²SCAN+rVV10": {"on_each_member's_sign": {"agree": 2, "disagree": 0}, "on_each_pair's_order": {"agree": 1, "disagree": 0}, "mean_difference": 0.245, "mean_absolute_difference_as_percent_of_the_mean_size": 15.6, "mean_absolute_difference_in_changes_between_members_as_percent_of_their_mean_size": 16.7}, "RPBE against r²SCAN+rVV10": {"on_each_member's_sign": {"agree": 2, "disagree": 0}, "on_each_pair's_order": {"agree": 1, "disagree": 0}, "mean_difference": -0.16, "mean_absolute_difference_as_percent_of_the_mean_size": 10.2, "mean_absolute_difference_in_changes_between_members_as_percent_of_their_mean_size": 26.7}}}, {"quantity": "the largest rise on the whole way from the reactants to the products, any desorption included, in eV", "methods_and_checks": ["Plane-wave PAW DFT on slabs in the DFT code, with no zero-point terms. A learned potential proposed the structures, r²SCAN+rVV10 converged them, and any other method is a single point on those. This sort of step missed our check against measurements. Against 4 measured apparent activation energies, of silanes with silica's OH and of water with Al–CH₃, with zero-point terms added, r²SCAN+rVV10 was off by 0.27 eV on average (31% of their mean size), and too low in 2. On the same structures the error was 0.26 eV (30%) in HSE06-D3(BJ), 0.28 eV (33%) in rev-vdW-DF2, 0.48 eV (56%) in RPBE. Of 5 differences over 0.3 eV between those cases, r²SCAN+rVV10 had the right sign in 3, and was off by 0.45 eV (55%) on average. One reference was measured in supercritical CO₂, and one is our slope through two measured rates. No barrier of a metal precursor, or on a nitride, was checked. As a rough test of energies, one molecule's ligand exchanges in r²SCAN+rVV10 released this share of a whole cycle's measured heat, which includes the film's condensation: 72% for Al₂O₃. RPBE has no dispersion term, so can put a state that dispersion binds, as it does a large adsorbed molecule, far too high. The methods' agreement is therefore also counted without it."], "members": [{"member": "InMe₂(dmp)", "note": "Its own record lists a doubt. Its step draws two distant sites together, and its energies may be far lower at a closer pair.", "r²SCAN+rVV10": 1.72, "HSE06-D3(BJ)": 1.95, "rev-vdW-DF2": 1.51, "RPBE": 1.52, "ωB97M-V": 1.94}, {"member": "InMe₃", "note": "Its own record lists a doubt.", "r²SCAN+rVV10": 1.42, "HSE06-D3(BJ)": 1.56, "rev-vdW-DF2": 1.32, "RPBE": 1.3, "ωB97M-V": 1.69}], "agreement": {"margin": 0.03, "all methods but RPBE": {"on_each_member's_sign": {"agree": 2, "disagree": 0}, "on_each_pair's_order": {"agree": 1, "disagree": 0}}, "all methods": {"on_each_member's_sign": {"agree": 2, "disagree": 0}, "on_each_pair's_order": {"agree": 1, "disagree": 0}}, "HSE06-D3(BJ) against r²SCAN+rVV10": {"on_each_member's_sign": {"agree": 2, "disagree": 0}, "on_each_pair's_order": {"agree": 1, "disagree": 0}, "mean_difference": 0.185, "mean_absolute_difference_as_percent_of_the_mean_size": 11.8, "mean_absolute_difference_in_changes_between_members_as_percent_of_their_mean_size": 30.0}, "rev-vdW-DF2 against r²SCAN+rVV10": {"on_each_member's_sign": {"agree": 2, "disagree": 0}, "on_each_pair's_order": {"agree": 1, "disagree": 0}, "mean_difference": -0.155, "mean_absolute_difference_as_percent_of_the_mean_size": 9.9, "mean_absolute_difference_in_changes_between_members_as_percent_of_their_mean_size": 36.7}, "ωB97M-V against r²SCAN+rVV10": {"on_each_member's_sign": {"agree": 2, "disagree": 0}, "on_each_pair's_order": {"agree": 1, "disagree": 0}, "mean_difference": 0.245, "mean_absolute_difference_as_percent_of_the_mean_size": 15.6, "mean_absolute_difference_in_changes_between_members_as_percent_of_their_mean_size": 16.7}, "RPBE against r²SCAN+rVV10": {"on_each_member's_sign": {"agree": 2, "disagree": 0}, "on_each_pair's_order": {"agree": 1, "disagree": 0}, "mean_difference": -0.16, "mean_absolute_difference_as_percent_of_the_mean_size": 10.2, "mean_absolute_difference_in_changes_between_members_as_percent_of_their_mean_size": 26.7}}}, {"quantity": "the reaction energy, in eV", "methods_and_checks": ["Plane-wave PAW DFT on slabs in the DFT code, with no zero-point terms. A learned potential proposed the structures, r²SCAN+rVV10 converged them, and any other method is a single point on those. This sort of step missed our check against measurements. Against 4 measured apparent activation energies, of silanes with silica's OH and of water with Al–CH₃, with zero-point terms added, r²SCAN+rVV10 was off by 0.27 eV on average (31% of their mean size), and too low in 2. On the same structures the error was 0.26 eV (30%) in HSE06-D3(BJ), 0.28 eV (33%) in rev-vdW-DF2, 0.48 eV (56%) in RPBE. Of 5 differences over 0.3 eV between those cases, r²SCAN+rVV10 had the right sign in 3, and was off by 0.45 eV (55%) on average. One reference was measured in supercritical CO₂, and one is our slope through two measured rates. No barrier of a metal precursor, or on a nitride, was checked. As a rough test of energies, one molecule's ligand exchanges in r²SCAN+rVV10 released this share of a whole cycle's measured heat, which includes the film's condensation: 72% for Al₂O₃. RPBE has no dispersion term, so can put a state that dispersion binds, as it does a large adsorbed molecule, far too high. The methods' agreement is therefore also counted without it."], "members": [{"member": "InMe₂(dmp)", "note": "Its own record lists a doubt. Its step draws two distant sites together, and its energies may be far lower at a closer pair.", "r²SCAN+rVV10": 0.49, "HSE06-D3(BJ)": 0.67, "rev-vdW-DF2": 0.21, "RPBE": -0.73, "ωB97M-V": 0.67}, {"member": "InMe₃", "note": "Its own record lists a doubt.", "r²SCAN+rVV10": 0.34, "HSE06-D3(BJ)": 0.54, "rev-vdW-DF2": 0.23, "RPBE": -0.15, "ωB97M-V": 0.47}], "agreement": {"margin": 0.03, "all methods but RPBE": {"on_each_member's_sign": {"agree": 2, "disagree": 0}, "on_each_pair's_order": {"agree": 0, "disagree": 0, "too_close_to_tell": 1}}, "all methods": {"on_each_member's_sign": {"agree": 0, "disagree": 2}, "on_each_pair's_order": {"agree": 0, "disagree": 1}}, "HSE06-D3(BJ) against r²SCAN+rVV10": {"on_each_member's_sign": {"agree": 2, "disagree": 0}, "on_each_pair's_order": {"agree": 1, "disagree": 0}, "mean_difference": 0.19, "mean_absolute_difference_as_percent_of_the_mean_size": 45.8, "mean_absolute_difference_in_changes_between_members_as_percent_of_their_mean_size": 13.3}, "rev-vdW-DF2 against r²SCAN+rVV10": {"on_each_member's_sign": {"agree": 2, "disagree": 0}, "on_each_pair's_order": {"agree": 0, "disagree": 0, "too_close_to_tell": 1}, "mean_difference": -0.195, "mean_absolute_difference_as_percent_of_the_mean_size": 47.0, "mean_absolute_difference_in_changes_between_members_as_percent_of_their_mean_size": 113.3}, "ωB97M-V against r²SCAN+rVV10": {"on_each_member's_sign": {"agree": 2, "disagree": 0}, "on_each_pair's_order": {"agree": 1, "disagree": 0}, "mean_difference": 0.155, "mean_absolute_difference_as_percent_of_the_mean_size": 37.3, "mean_absolute_difference_in_changes_between_members_as_percent_of_their_mean_size": 33.3}, "RPBE against r²SCAN+rVV10": {"on_each_member's_sign": {"agree": 0, "disagree": 2}, "on_each_pair's_order": {"agree": 0, "disagree": 1}, "mean_difference": -0.855, "mean_absolute_difference_as_percent_of_the_mean_size": 206.0, "mean_absolute_difference_in_changes_between_members_as_percent_of_their_mean_size": 486.7}}}]}